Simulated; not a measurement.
{"formula": "Sc3Ir", "space_group": "Immm", "property": "Mössbauer parameters", "of": {"nucleus": "193Ir"}, "method": {"name": "r²SCAN", "program": "dft", "known_error": "These runs use's own PAW data, which differ from the ground state's."}, "notes": ["Spin–orbit coupling is left out, which can move the gradients at and beside Ir. In our tests it moved some heavy elements' by next to nothing, and Bi's in Bi₂Se₃ by over half."], "caution": "The crystal's structure or ground state is in some doubt; see the notes after the results.", "values": {"sites": {"Ir": {"isomer_shift_mm_per_s": 2.04, "quadrupole_splitting_mm_per_s": -4.43, "Vzz_1e21_V_per_m2": -28.7, "asymmetry": 0.02, "Vzz_axis": "along b"}}}, "structure": {"cell": {"a": 3.391, "b": 4.816, "c": 9.954}, "sites": [["Sc", "2a", 0, 0, 0], ["Sc", "4j", 0.5, 0, 0.2942], ["Ir", "2c", 0.5, 0.5, 0]], "relaxed_in": "r²SCAN", "starting_structure": "a calculated one from the Alexandria database"}, "ground_state": {"method": "r²SCAN", "program": "dft", "energy_above_hull_meV_per_atom": 94, "magnetic_order": null}, "notes_on_the_results": {"notes": ["The parameters are for atoms at rest. Velocities are for the γ ray of 73 keV. The splitting has the sign of eQVzz, for the ground level's tabulated quadrupole moment Q of +751 mb (Stone, IAEA, INDC(NDS)-0833, 2021).", "By Löwdin's projections in the DFT code, Ir's d orbitals hold 8.14 electrons, and dxy + dx²−y² − (dxz + dyz)/2 − dz² is −0.03, with z along the axis of Vzz. These counts move charge from anions to cations, so they compare only between sites with like neighbours, and to about 0.03 electron. A positive imbalance makes Vzz more positive, but uneven p orbitals, which aren't counted, often outweigh it.", "The isomer shift is against Ir metal, from the density at the nucleus by a straight line that is fitted to the measured shifts of 7 sites. So few sites make the known error itself unsure, and five of them are complex ions, which we calculated in salts of our own choice.", "The remaining notes are on the crystal's structure and ground state.", "Another structure of this formula, one built by analogy with a form of Lu₃Ir, in space group Pnma, lies 58 meV per atom below the crystal."]}, "run_times": {"this_property": ["r²SCAN single point with electric field gradients (4 atoms, 12,288 k-points): 1.8 min on 4 vCPUs (Intel Xeon).", "r²SCAN single point with electric field gradients on a coarser k-mesh as a check (4 atoms, 5,184 k-points): 47 s on 4 vCPUs (Intel Xeon).", "r²SCAN single point (4 atoms, 2,560 k-points): 31 s on 4 vCPUs (Intel Xeon).", "Together these used 12 vCPU-minutes."]}}